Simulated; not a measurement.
{"formula": "Cs2HgBr3Cl", "space_group": "Immm", "property": "refractive index and optical absorption", "method": {"name": "r²SCAN+rVV10 by independent particles, moved to HSE06's gap, without excitons, local fields, phonons or spin–orbit coupling", "program": "dft", "known_error": "In our tests on 54 crystals with direct gaps over 1.2 eV, it missed the refractive index measured below the gap by 3% on average, while Abbe numbers were about a quarter too high, and absorption near the edge was often only half the measured."}, "notes": ["If p, d or f levels of Hg form a band edge, spin–orbit coupling mixes them, which can brighten a weak or forbidden transition, though not one that parity forbids.", "The onsets share the error of HSE06's gap. In our tests on 150 semiconductors to which it gave 1 to 4 eV, HSE06 missed the measured gap by 0.3 eV on average, and was up to about 1 eV too narrow in ionic ones.", "The remaining notes are on the crystal's structure and ground state.", "The gap of a halide in r²SCAN+rVV10 is typically 25 to 35% too narrow, by our tests."], "caution": "Some of these results are doubtful; see the notes after them.", "structure": {"cell": {"a": 5.433, "b": 5.531, "c": 17.429}, "sites": [["Cs", "4i", 0, 0, 0.3633], ["Hg", "2a", 0, 0, 0], ["Br", "2d", 0.5, 0, 0.5], ["Br", "4i", 0, 0, 0.158], ["Cl", "2b", 0, 0.5, 0.5]], "relaxed_in": "r²SCAN+rVV10", "starting_structure": "a calculated one from the Alexandria database"}, "values": {"refractive_index_at_long_wavelengths": 1.88, "electronic_permittivity": 3.53, "refractive_index_at_589_nm": 1.97, "refractive_index_at_589_nm_by_polarisation": {"along a": 1.92, "along b": 2.01, "along c": 1.97}, "birefringence_at_long_wavelengths": 0.064, "birefringence_at_589_nm": 0.088, "abbe_number": null, "onset_of_direct_absorption_at_1_per_μm_eV": 3.14, "onset_above_band_gap_eV": 1.07, "onset_of_direct_absorption_at_10_per_μm_eV": 3.42, "direct_absorption_at_589_nm_per_μm": 0, "efficiency_of_an_ideal_solar_cell_0.5_μm_thick_by_direct_absorption_percent": 2.0}, "ground_state": {"method": "r²SCAN+rVV10", "program": "dft", "energy_above_hull_meV_per_atom": 8, "magnetic_order": "none"}, "notes_on_the_results": {"notes": ["Every transition is moved up by 0.66 eV, which makes the least direct gap 3.08 eV, as in HSE06. The band gap in HSE06 is 2.07 eV, and without phonons nothing is absorbed between the two.", "The transition across r²SCAN+rVV10's least direct gap, at Γ, is weak: its Kane energy 2|p|²/m is 0.47 eV, as a mean over polarisations (0.00 along a, 1.4 along b and 0.00 along c). The first transition at that point whose mean Kane energy is 1 eV or more lies 0.12 eV higher.", "The polarisations' onsets lie close together: their spread, from where one reaches 1 per μm to where all do, is 0.06 eV.", "Up to 10 eV, the mean ε₂, smoothed by 0.1 eV, has peaks of 2.7 at 3.7 eV, 2.2 at 5.0 eV and 3.8 at 9.0 eV.", "The mean index rises by 0.0850 from 656 to 486 nm, for an Abbe number of 11.4, which doesn't count, since with phonons the crystal would absorb some of that light across its indirect gap.", "Sunlight (AM1.5G) offers 13.2 mA/cm² above the band gap of 2.07 eV, of which a film 500 nm thick on a mirror, with no reflection at its front, absorbs 1.3 by direct transitions. With only the radiative loss of a perfect absorber with that gap, a film's efficiency would be 2.0%. With so indirect a gap a real film also absorbs with a phonon's help, as silicon does, and could be far more efficient.", "Spin–orbit coupling, which is left out, narrows the least direct gap by 0.14 eV, and may move the onsets by as much."]}, "run_times": {"this_property": ["HSE06 single point with band energies (7 atoms, 64 k-points, bands at 3 k-points): 32 s on 16 vCPUs (Intel Xeon).", "r²SCAN+rVV10 single point with independent-particle optics (7 atoms, 64 k-points, 78 bands, k·p interpolation between the k-points): 48 s on 4 vCPUs (Intel Xeon).", "r²SCAN+rVV10 single point with independent-particle optics (7 atoms, 64 k-points, 1 k-point for the optics, 16 empty bands): 30 s on 4 vCPUs (Intel Xeon).", "Together these used 14 vCPU-minutes."]}}